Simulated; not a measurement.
{"material": "Ag₃In on 4H-SiC(000-1)", "family": "contacts to silicon carbide", "design": {"semiconductor": "4H-SiC", "face": "(000-1)", "contact": "Ag3In"}, "name": "Ag₃In on 4H-SiC(000-1)", "semiconductor": "4H-SiC", "semiconductor_face": "(000-1)", "contact": "Ag3In", "contact_structure": "relaxed from COD 1510013", "contact_space_group": "Pm-3m", "spin": "none, so any magnetic order is left out", "terminating_element": null, "segregated_element": null, "method": "Periodic cells of alternating semiconductor and contact, each with two interfaces and its own orientation of the contact, which takes the strain. The learned potential PET-MAD chose each cell's endings and arrangement. Our DFT code then relaxed all but the semiconductor's middle in r²SCAN (PAW, 480 eV). A barrier joins r²SCAN's Fermi level to the bulk's HSE06 band edges through the electrostatic potential in that middle, with spin–orbit coupling in the valence edge. It is the named face's, and the interface energy is the mean of that face's and the opposite one's. The interface energy is against the bulk semiconductor and the strained contact, whose strain energy is the learned potential's, at the chemical potentials given, which are in the middle of any range that is left free, and against the pure element for any added atoms. That with no reservoir has each cell at the potentials that favour it least, of those that the two crystals allow. A relaxation has settled once its forces are under 0.12 eV/Å and the next step promises under 0.03 eV, or once they are under 0.35 eV/Å and two steps have gained under 0.03 eV.", "check_against_measurements": {"summary": "This method failed its comparison with measurements on such contacts. Against 8 published barriers of cleanly laid or reacted contacts on bare 6H-SiC, it was 0.39 eV off (root mean square), and 0.18 eV too high on average. Seven more, on oxygen-covered 3C-SiC, were 0.71 eV too low. Over all 15, the difference between two contacts was 0.51 eV off, which is worse than the 0.41 eV of predicting none, and had the right sign in only 12 of 23 pairs that differ by 0.2 eV or more. Most compounds, and interface energies, are unchecked. The calculated gaps are 0.11 to 0.14 eV under the measured ones in Hara's thesis (Kyoto University). So these values are this method's, and aren't known to be a real contact's.", "properties": {}}, "notes": ["with one cell, the barrier is that of the arrangement found, and another search could give a different one", "on this polar face the barrier is rough, as the potential's slope in the semiconductor's middle is followed in a straight line to the face", "every interface is clean and at 0 K; the search lets the outer 3 to 4 Å of each crystal mix, which for a reactive metal can take up most or all of the contact, as that may be only 11 Å thick", "the search is short and can miss the lowest arrangement, and the barriers have no image lowering or band bending", "the k-mesh is shifted to leave out the zone's centre, so states at a band's very edge aren't sampled; a negative barrier means that the Fermi level lies in the band, and its size is rough", "VASP supplied the band edges' small steps from the k-mesh to the true extrema, and the spin–orbit shift", "the search could add or remove outer atoms, so the element that meets the contact needn't be the one that usually ends this face"], "caution": "Some of these results are doubtful; see the notes after them.", "electron_barrier_eV": 2.97, "hole_barrier_eV": 0.16, "hse06_band_gap_eV": 3.14, "interface_energy_J_per_m2": 1.82, "interface_energy_with_no_reservoir_J_per_m2": 1.84, "values_are": "means over the cells", "cells_without_a_result": 0, "barrier_standard_error_eV": 0.27, "barrier_standard_error_is": "from the 0.27 eV by which such a contact's cells usually scatter", "chemical_potentials_against_the_elements_eV": {"Si": -0.36, "C": -0.36, "Ag": -0.03, "In": -0.08}, "cells": [{"contact_face": "(111)", "contact_strains_percent": [3.9, 3.9], "area_angstrom2": 32.8, "formula": "C36Ag17In7Si36", "electron_barrier_eV": 2.97, "hole_barrier_eV": 0.16, "interface_energy_J_per_m2": 1.82, "rough_electron_barrier_at_the_opposite_face_eV": 1.6, "k_mesh": [6, 6, 1], "largest_force_eV_per_angstrom": 0.063, "relaxation_settled": true, "thickest_mixed_layer_angstrom": 0.0, "contact_atoms": 24, "contact_atoms_over_3.6_angstrom_from_the_semiconductors": 16, "structure_from_the_learned_potential": {"lattice_angstrom": [[6.152, 0.0, 0.0], [3.076, 5.327, 0.0], [-0.088, 1.718, 37.186]], "species": ["In", "Ag", "Ag", "Ag", "In", "Ag", "Ag", "In", "Si", "Si", "Si", "Si", "C", "C", "C", "C", "Si", "Si", "Si", "Si", "C", "C", "C", "C", "Si", "Si", "Si", "Si", "C", "C", "C", "C", "Si", "Si", "Si", "Si", "C", "C", "C", "C", "Si", "Si", "Si", "Si", "C", "C", "C", "C", "Si", "Si", "Si", "Si", "C", "C", "C", "C", "Si", "Si", "Si", "Si", "C", "C", "C", "C", "Si", "Si", "Si", "Si", "C", "C", "C", "C", "Si", "Si", "Si", "Si", "C", "C", "C", "C", "In", "Ag", "Ag", "Ag", "Ag", "Ag", "Ag", "In", "Ag", "Ag", "Ag", "In", "Ag", "Ag", "Ag", "In"], "cartesian_positions_angstrom": [[3.178, 3.617, -15.38], [4.664, 0.922, -15.343], [1.603, 0.916, -15.319], [6.2, 3.604, -15.319], [3.123, 0.036, -13.003], [3.084, 5.336, -12.982], [4.615, 2.679, -12.982], [7.617, 2.632, -12.975], [4.616, 2.666, -10.433], [3.077, 5.332, -10.433], [6.155, 5.333, -10.364], [1.539, 2.668, -10.351], [3.083, 3.558, -9.772], [4.622, 0.895, -9.769], [1.533, 0.886, -9.758], [6.145, 3.553, -9.758], [4.617, 0.892, -7.88], [3.079, 3.556, -7.88], [6.149, 3.554, -7.869], [1.536, 0.889, -7.869], [7.69, 4.443, -7.258], [3.076, 1.779, -7.258], [6.151, 1.778, -7.252], [4.612, 4.442, -7.252], [3.077, 1.778, -5.357], [4.614, 4.441, -5.353], [6.151, 1.778, -5.353], [7.691, 4.442, -5.357], [4.614, 0.889, -4.725], [6.152, 3.553, -4.725], [1.538, 0.89, -4.725], [3.076, 3.553, -4.724], [4.614, 0.888, -2.832], [6.152, 3.552, -2.832], [1.538, 0.888, -2.832], [3.076, 3.552, -2.832], [0.0, 0.0, -2.209], [7.69, 2.664, -2.209], [6.152, 5.327, -2.209], [4.614, 2.664, -2.209], [0.0, 0.0, -0.315], [7.69, 2.664, -0.315], [6.152, 5.327, -0.315], [4.614, 2.664, -0.315], [4.614, 0.888, 0.315], [6.152, 3.552, 0.315], [1.538, 0.888, 0.315], [3.076, 3.552, 0.315], [4.614, 0.888, 2.203], [6.152, 3.552, 2.203], [1.538, 0.888, 2.203], [3.076, 3.552, 2.203], [3.076, 1.776, 2.826], [4.614, 4.44, 2.826], [6.152, 1.776, 2.826], [7.69, 4.44, 2.826], [3.076, 1.775, 4.735], [4.613, 4.439, 4.735], [6.151, 1.775, 4.735], [7.69, 4.439, 4.735], [4.613, 0.887, 5.352], [6.151, 3.55, 5.351], [1.537, 0.887, 5.353], [3.075, 3.55, 5.353], [6.15, 3.548, 7.266], [1.534, 0.883, 7.268], [3.075, 3.551, 7.268], [4.615, 0.883, 7.267], [6.151, 5.323, 7.858], [4.613, 2.66, 7.858], [7.688, 2.66, 7.857], [3.074, 5.324, 7.863], [3.075, 0.012, 9.799], [4.599, 2.651, 9.798], [1.552, 2.651, 9.798], [3.076, 5.323, 9.825], [6.151, 3.547, 10.321], [1.538, 0.884, 10.352], [3.076, 3.546, 10.352], [4.613, 0.884, 10.352], [6.147, 3.547, 12.51], [3.07, 3.519, 12.561], [1.556, 0.896, 12.561], [4.58, 0.899, 12.561], [1.523, 2.662, 14.83], [6.142, 5.311, 14.83], [4.616, 2.665, 14.83], [6.144, -0.004, 14.829], [6.142, 1.767, 17.17], [7.676, 4.429, 17.168], [4.604, 4.432, 17.172], [3.074, 1.773, 17.159], [3.054, 3.539, 19.509], [1.545, 0.892, 19.493], [4.594, 0.872, 19.51], [6.138, 3.544, 19.525]]}, "structure_relaxed_in_r2scan": {"lattice_angstrom": [[6.152, 0.0, 0.0], [3.076, 5.327, 0.0], [-0.083, 1.72, 37.193]], "species": ["In", "Ag", "Ag", "Ag", "In", "Ag", "Ag", "In", "Si", "Si", "Si", "Si", "C", "C", "C", "C", "Si", "Si", "Si", "Si", "C", "C", "C", "C", "Si", "Si", "Si", "Si", "C", "C", "C", "C", "Si", "Si", "Si", "Si", "C", "C", "C", "C", "Si", "Si", "Si", "Si", "C", "C", "C", "C", "Si", "Si", "Si", "Si", "C", "C", "C", "C", "Si", "Si", "Si", "Si", "C", "C", "C", "C", "Si", "Si", "Si", "Si", "C", "C", "C", "C", "Si", "Si", "Si", "Si", "C", "C", "C", "C", "In", "Ag", "Ag", "Ag", "Ag", "Ag", "Ag", "In", "Ag", "Ag", "Ag", "In", "Ag", "Ag", "Ag", "In"], "cartesian_positions_angstrom": [[3.175, 3.615, -15.36], [4.649, 0.914, -15.349], [1.613, 0.918, -15.324], [6.209, 3.611, -15.324], [3.112, 0.027, -12.972], [3.084, 5.328, -12.978], [4.613, 2.679, -12.978], [7.614, 2.627, -12.956], [4.612, 2.665, -10.435], [3.074, 5.329, -10.435], [6.158, 5.334, -10.355], [1.542, 2.669, -10.343], [3.083, 3.558, -9.778], [4.622, 0.896, -9.775], [1.534, 0.887, -9.767], [6.146, 3.552, -9.767], [4.618, 0.893, -7.876], [3.08, 3.556, -7.875], [6.149, 3.553, -7.866], [1.536, 0.888, -7.866], [7.691, 4.443, -7.258], [3.077, 1.778, -7.258], [6.152, 1.778, -7.252], [4.614, 4.442, -7.251], [3.076, 1.777, -5.353], [4.614, 4.441, -5.349], [6.152, 1.777, -5.35], [7.69, 4.441, -5.353], [4.614, 0.889, -4.729], [6.152, 3.553, -4.728], [1.539, 0.889, -4.728], [3.076, 3.553, -4.729], [4.614, 0.888, -2.832], [6.152, 3.552, -2.832], [1.538, 0.888, -2.832], [3.076, 3.552, -2.832], [0.0, 0.0, -2.209], [7.69, 2.664, -2.209], [6.152, 5.327, -2.209], [4.614, 2.664, -2.209], [0.0, 0.0, -0.315], [7.69, 2.664, -0.315], [6.152, 5.327, -0.315], [4.614, 2.664, -0.315], [4.614, 0.888, 0.315], [6.152, 3.552, 0.315], [1.538, 0.888, 0.315], [3.076, 3.552, 0.315], [4.614, 0.888, 2.203], [6.152, 3.552, 2.203], [1.538, 0.888, 2.203], [3.076, 3.552, 2.203], [3.076, 1.776, 2.826], [4.614, 4.44, 2.826], [6.152, 1.776, 2.826], [7.69, 4.44, 2.826], [3.075, 1.775, 4.727], [4.613, 4.438, 4.726], [6.151, 1.775, 4.726], [7.689, 4.438, 4.726], [4.614, 0.887, 5.351], [6.152, 3.551, 5.351], [1.537, 0.887, 5.352], [3.076, 3.552, 5.351], [6.15, 3.549, 7.249], [1.535, 0.884, 7.252], [3.074, 3.551, 7.251], [4.613, 0.884, 7.251], [6.151, 5.326, 7.857], [4.612, 2.661, 7.855], [7.689, 2.662, 7.856], [3.074, 5.325, 7.865], [3.076, 0.012, 9.776], [4.603, 2.656, 9.774], [1.55, 2.654, 9.776], [3.078, 5.326, 9.806], [6.152, 3.549, 10.302], [1.54, 0.887, 10.338], [3.076, 3.548, 10.336], [4.613, 0.887, 10.336], [6.148, 3.548, 12.472], [3.073, 3.526, 12.555], [1.549, 0.892, 12.554], [4.589, 0.898, 12.555], [1.507, 2.67, 14.836], [6.142, 5.296, 14.837], [4.623, 2.668, 14.843], [6.158, 0.003, 14.842], [6.139, 1.775, 17.198], [7.674, 4.429, 17.174], [4.608, 4.427, 17.199], [3.058, 1.764, 17.15], [3.053, 3.544, 19.508], [1.548, 0.893, 19.503], [4.597, 0.869, 19.508], [6.147, 3.548, 19.548]]}}], "notes_on_the_results": {"notes": ["at hole barriers under 0.48 eV the Fermi level is inside r²SCAN's own valence band, whose holes may hold the barrier up"]}, "run_times": ["structure search with the learned potential PET-MAD (96 atoms): 464 s on 16 vCPUs (AMD EPYC).", "r²SCAN relaxation in our DFT code (96 atoms): 125 s on 16 vCPUs (Intel Xeon).", "r²SCAN single point in our DFT code (96 atoms): 172 s on 16 vCPUs (AMD EPYC)."]}